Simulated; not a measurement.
{"formula": "BaAg2GeTeS3", "space_group": "P1", "property": "second-order optical susceptibility", "method": {"name": "r²SCAN perturbation theory to third order, for the electrons at low frequency with the ions held, on the structure from r²SCAN+rVV10", "program": "The DFT code, with our own scripts for the figures over directions", "known_error": "In our tests on CdTe, ZnGeP₂, GaAs and ZnO, whose gaps in r²SCAN are under 1.5 eV, the largest entries were 1.2, 1.2, 1.35 and 3.2 times those measured with infrared light (ZnO's by Zu et al., arXiv:2304.14532), and a smaller entry was far rougher."}, "notes": ["The response has local fields but no excitons, and keeps r²SCAN's own gap, which is about 0.8 eV on its k-mesh, though a mesh can miss the band edges.", "d is half of χ⁽²⁾, in Voigt's notation with x along a and y in the plane of a and b. Symmetry, and Kleinman's at low frequency, gives the entries that aren't listed, and all change sign in the inverted crystal.", "A powder's d is Kurtz and Perry's root mean square over orientations, which ignores phase matching. The largest d is a size, without its sign.", "The values leave out spin–orbit coupling.", "The remaining notes are on the crystal's structure and ground state.", "r²SCAN+rVV10 puts Cu's and Ag's filled d levels too high, so such a compound's gap is typically 0.6 to 1.1 eV too narrow, and can close."], "structure": {"cell": {"a": 6.277, "b": 6.355, "c": 6.509, "alpha": 112.88, "beta": 114.03, "gamma": 98.78}, "sites": [["Ag", "1a", 0, 0, 0], ["Ag", "1a", 0.4074, 0.3532, 0.0298], ["Ba", "1a", 0.2233, 0.6607, 0.5462], ["Ge", "1a", 0.6632, 0.1142, 0.4728], ["Te", "1a", 0.0145, 0.497, 0.9019], ["S", "1a", 0.3162, 0.1445, 0.4726], ["S", "1a", 0.6607, 0.1095, 0.1278], ["S", "1a", 0.7252, 0.79, 0.5029]], "relaxed_in": "r²SCAN+rVV10", "starting_structure": "a calculated one from the Open Quantum Materials Database"}, "values": {"powder_d_pm_per_V": 22.0, "largest_d_with_pump_and_harmonic_polarised_alike_pm_per_V": 38.7, "light_polarised_for_that_d": "at θ = 79° from z and φ = −75° from x", "d_pm_per_V": {"d22": -29.6, "d11": -17.1, "d31": -16.1, "d33": -15.2, "d32": 13.7, "d23": 13.2, "d12": 10.6, "d16": -3.55, "d14": -2.97, "d13": 1.09}, "refractive_indices_for_light_polarised": {"at θ = 73° from z and φ = −156° from x": 2.466, "at θ = 70° from z and φ = 107° from x": 2.631, "at θ = 27° from z and φ = −29° from x": 2.725}, "miller_ratio_pm_per_V": 0.112}, "ground_state": {"method": "r²SCAN+rVV10", "program": "dft", "energy_above_hull_meV_per_atom": 50, "magnetic_order": "none"}, "notes_on_the_results": {"notes": ["Miller's ratio is the powder's d over the cube of the mean linear susceptibility. The run bounds its own numerical error at 0.02 pm/V in an entry of d."]}, "run_times": {"this_property": ["r²SCAN DFPT Raman tensors and χ⁽²⁾ with their ground state (8 atoms, 4×4×4 k-mesh, 648-point k-mesh for the density and further k-points of its own for the field's response): 32 min on 16 vCPUs (Intel Xeon)."]}}